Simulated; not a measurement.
{"formula": "Co2PdTe6", "space_group": "P-31m", "property": "plasma frequency and Fermi velocity", "method": {"name": "r²SCAN+rVV10", "program": "Our DFT code and BoltzTraP2 26.3.1", "known_error": "In our tests on 28 metals, its plasma frequencies missed the measured ones by 13% in the median and were mostly too high, most of all in the magnets Fe and FeSn, at 1.7 and 2.6 times the measured."}, "notes": ["BoltzTraP2 interpolated the bands from 344 irreducible k-points. The sums over the Fermi surface are at 300 K, without spin–orbit coupling. The plasma frequency is Drude's, unscreened. All electrons are taken to have one mean free path λ, which isn't calculated. Correlations that make electrons heavier are left out."], "values": {"plasma_frequency_eV": 4.4, "rms_fermi_velocity_1e5_m_per_s": 6.27, "resistivity_times_mean_free_path_1e-16_ohm_m2": 17.4, "lowest_plasma_frequency_eV": 3.57, "highest_plasma_frequency_eV": 4.76, "resistivity_times_mean_free_path_along_best_axis_1e-16_ohm_m2": 14.9, "resistivity_times_mean_free_path_along_worst_axis_1e-16_ohm_m2": 25.8}, "structure": {"cell": {"a": 6.702, "c": 5.344}, "sites": [["Co", "2c", "1/3", "2/3", 0], ["Pd", "1a", 0, 0, 0], ["Te", "6k", 0.3501, 0, 0.2464]], "relaxed_in": "r²SCAN+rVV10", "starting_structure": "a calculated one from the Alexandria database"}, "ground_state": {"method": "r²SCAN+rVV10", "program": "our DFT code", "energy_above_hull_meV_per_atom": 7, "magnetic_order": "none"}, "repeats": [{"of": "a sum over the Fermi surface", "report": ["Fermi surface at 300 K, on the structure that our DFT code relaxed, by BoltzTraP2 on VASP's bands in r²SCAN+rVV10 without spin–orbit coupling.", "The plasma frequency is 4.75 eV in the ab plane and 3.57 along c, with a root mean square of 4.39. The root-mean-square velocity is 6.28 × 10⁵ m/s. On its own k-mesh and at 300 K, this sum has 0.43 states per eV and atom at the Fermi level.", "With one mean free path for all electrons, the resistivity times that path is 15.0 × 10⁻¹⁶ Ω m² in the ab plane and 25.8 along c, with a harmonic mean of 17.4.", "Each run chooses its own uniform k-mesh, which here has 3,332 points, so part of any difference from another run may be the mesh's."], "run_times": {"this_calculation": ["BoltzTraP2, band interpolation and Boltzmann transport, 3 runs (9 atoms, 5 bands): from 5 s (56 irreducible k-points) to 6 s (344 irreducible k-points) on 4 vCPUs, summing to 17 s."]}}], "notes_on_the_results": {"notes": ["The plasma frequency is 4.76 eV in the ab plane and 3.57 along c, with a root mean square of 4.40. On their own k-mesh, these sums have 0.43 states per eV and atom at the Fermi level.", "The resistivity times λ is 14.9 × 10⁻¹⁶ Ω m² in the ab plane and 25.8 along c, with a harmonic mean of 17.4."]}, "run_times": {"this_property": ["Our DFT code, r²SCAN+rVV10 single point with band energies, 5 runs (9 atoms, 288 k-points): from 7 s (bands at 56 k-points) to 23 s (bands at 320 k-points) on 16 vCPUs (AMD EPYC), summing to 75 s.", "BoltzTraP2, band interpolation and Boltzmann transport, 3 runs (9 atoms, 5 bands): from 5 s (56 irreducible k-points) to 6 s (344 irreducible k-points) on 4 vCPUs (AMD EPYC), summing to 16 s.", "Together these used 21 vCPU-minutes."]}}